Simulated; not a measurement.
{"material": "amorphous SiO₂/largely crystalline HfO₂ with an oxide layer of B, at 10.9×10¹⁴ cations/cm²", "family": "thinner and thicker dipole layers between amorphous silica and largely crystalline hafnia", "design": {"dopant": "B", "codopant": null, "share": 50, "cations": 12}, "added_cations_1e14_per_cm2": {"B": 10.88}, "method": "Learned potentials made this structure. NEP89 quenched the two films, and PET-MAD relaxed them, and then, with every mass set to 25 u, melted the middle of the stack at 5000 K, held it at 3200 K for 4.5 ps, cooled it to 1400 K in 9 ps and then to 100 K, and relaxed it. r²SCAN at 500 eV (PAW, Γ point, dipole correction) then relaxed it for up to 12 steps, towards 0.12 eV/Å. Atoms tagged 0 stayed where the potentials put them, and those tagged 2 moved as one body. The undoped stacks' and crystalline oxides' values were calculated beforehand in the DFT code, with the same PAW files. A threshold shift is the vacuum step of a blank, which is the same stack with a layer of HfO₂, less this stack's. The blank's layer has as many cations as this one. What HSE06 adds to the blank is taken from a blank with eight. No cell was tested for whether bonds still join the silica to the hafnia.", "check_against_measurements": "At this dose the method failed its check. With La, Al and Y, mean shifts from the blank were 0.37 V off, where predicting no shift gives 0.29, though the three came out in the measured order. From the stack with no layer, which wasn't the check's zero, they were 0.20 V off. The measured values were interpolated or scaled from other doses, and the other elements and quantities are unchecked at this one. No measured shift was compared for B.", "limits": "There is no silicon channel, gate metal or fixed charge, and the layer was put at the interface by hand. The potentials have no explicit long-range electrostatics. PET-MAD's energies favour large dipoles more than r²SCAN's do, so it probably exaggerates differences between layers. The slab's free faces can set its gap. The melt's height is fixed by an assumed volume for each oxide, which the added thickness mostly repeats.", "note": "This is one small glass. Its step scatters from glass to glass by 0.6 to 1.2 V, depending on the layer, so only the mean of many is a prediction. A state's shares are as the DFT code divides it among the atoms, and another division would give other shares.", "zero_of_the_shifts": "The blank only adds HfO₂ to HfO₂, which should shift nothing, yet its vacuum step lies 0.41 ± 0.05 V from that of the stack with no layer, for an unknown cause. So the zero of these shifts is unsure by about that much, and those from the blank were mostly more negative than the measured ones. This layer's mean shift is negative from the blank and positive from the stack with no layer, so the calculation doesn't show which way it moves a threshold.", "threshold_shift_of_all_cells_V": {"mean": -0.184, "standard_error": 0.105, "cells": 127, "mean_from_the_stack_with_no_layer": 0.22}, "r2SCAN": {"vacuum_step_hafnia_less_silica_eV": -0.929, "slab_gap_eV": 4.005, "highest_filled_state_shares": {"Si": 0.0, "O": 0.96, "Hf": 0.04, "B": 0.0}, "lowest_empty_state_shares": {"Si": 0.0, "O": 0.46, "Hf": 0.54, "B": 0.0}, "threshold_shift_V": -0.42, "largest_force_left_eV_per_angstrom": 0.098, "dopants": {"B": {"effective_coordination_number": 2.95, "oxygen_bond_angstrom": 1.37, "share_of_its_oxygens_on_Si": 0.3, "share_of_its_oxygens_on_Hf": 0.63}}, "Si_O_Si_bridges": 42, "oxygens_on_one_Si": 12, "O_O_bonds": 0}, "structure_from_the_learned_potentials": {"cell_angstrom": [10.5, 10.5, 30.0], "elements": "Si O Si Si Si O O O O Si O O Si O O O O O Si O O Si O O Si Si O Si O Si O O O O Si O O Si O Si O O O Si Si O Si Si Si O Si O O O Si O O O O O O O O Si O O O O O Si O O O Hf Hf Hf Hf Hf Hf O Hf O Hf O O O O O Hf Hf O O O O Hf O O O Hf O O O O O Hf O O O O Hf Hf Hf Hf O O O O O O O O Hf O Hf O O O Hf O O O O Hf O O O O Hf O Hf O O Hf O B B B O O B O O O O O B O O O O B O B O B O O B B B O O O B", "tags": "111101100011101111100011001001100010010001111001001111000110010000110111121221211111212122211222211112121211212212112211112112211122112222221222111111111111111111111111111111", "positions_angstrom": [[8.378, 8.707, 12.292], [9.329, 10.02, 12.334], [2.989, 6.648, 12.218], [2.673, 7.905, 9.569], [8.864, 7.868, 6.573], [10.13, 1.9, 12.061], [2.212, 7.535, 11.102], [5.533, 2.681, 6.91], [7.373, 4.471, 6.27], [2.384, 2.802, 9.126], [9.288, 7.454, 16.279], [9.208, 3.597, 10.417], [5.785, 6.278, 11.272], [10.433, 10.126, 8.801], [7.395, 1.261, 12.161], [8.74, 1.002, 10.044], [8.701, 8.153, 10.786], [3.222, 1.607, 9.871], [7.866, 7.375, 9.631], [9.747, 3.645, 5.622], [7.304, 3.575, 8.715], [9.928, 2.061, 6.002], [4.58, 6.956, 12.128], [8.637, 7.736, 13.565], [4.35, 5.27, 9.03], [6.373, 3.944, 7.421], [3.324, 9.396, 9.608], [0.784, 9.171, 7.789], [3.167, 4.187, 8.911], [9.751, 4.234, 13.853], [0.099, 4.38, 12.449], [6.188, 0.344, 5.892], [8.029, 0.079, 7.737], [1.421, 7.861, 8.475], [0.031, 3.261, 11.256], [2.064, 2.247, 7.663], [4.922, 0.519, 8.244], [5.395, 3.469, 15.14], [10.311, 8.581, 6.652], [8.949, 4.845, 6.403], [3.718, 6.763, 9.11], [9.773, 5.651, 14.624], [2.264, 5.969, 16.021], [8.565, 4.428, 9.243], [4.162, 0.301, 9.66], [1.906, 10.106, 7.106], [2.13, 1.106, 6.529], [8.906, 0.926, 11.649], [5.07, 1.144, 6.744], [5.334, 5.141, 7.762], [6.162, 0.184, 12.199], [5.222, 0.239, 10.887], [6.648, 2.732, 15.838], [8.192, 5.833, 9.866], [7.746, 10.481, 6.131], [3.649, 1.097, 5.946], [9.071, 6.394, 5.898], [5.21, 5.042, 10.388], [6.914, 5.645, 12.28], [9.815, 1.931, 7.631], [0.899, 1.515, 5.531], [6.83, 9.212, 12.366], [9.45, 4.824, 7.96], [9.256, 0.728, 8.57], [8.181, 7.773, 8.058], [7.981, 8.925, 5.692], [4.769, 4.55, 16.183], [5.813, 4.148, 13.733], [8.751, 1.072, 5.414], [8.654, 6.812, 14.902], [6.329, 7.412, 10.207], [1.146, 3.129, 10.111], [1.448, 9.37, 20.102], [7.066, 9.251, 24.157], [0.047, 7.616, 20.232], [8.816, 6.667, 23.058], [5.314, 1.415, 23.055], [6.814, 5.121, 20.411], [5.314, 6.665, 23.059], [7.198, 5.906, 18.43], [0.104, 2.473, 17.017], [8.684, 7.644, 21.078], [5.494, 0.686, 19.042], [2.156, 2.92, 16.44], [1.813, 0.046, 24.526], [8.811, 0.944, 21.009], [0.069, 5.258, 22.578], [1.763, 6.732, 20.932], [0.066, 9.254, 24.157], [1.814, 6.665, 23.062], [0.062, 0.008, 22.573], [2.463, 4.508, 14.184], [9.415, 9.951, 15.323], [3.563, 0.003, 22.571], [0.065, 4.002, 24.159], [7.066, 2.528, 22.767], [1.813, 2.852, 24.583], [5.475, 6.618, 20.917], [5.87, 6.329, 16.968], [3.285, 10.42, 19.028], [4.202, 5.992, 18.161], [8.816, 8.103, 24.585], [9.573, 9.467, 19.637], [5.314, 0.044, 24.528], [7.914, 9.525, 20.847], [0.066, 7.784, 22.767], [5.348, 0.075, 17.141], [2.764, 5.064, 11.863], [8.813, 0.044, 24.532], [3.617, 6.296, 20.14], [8.816, 1.416, 23.057], [3.565, 9.251, 24.156], [9.322, 5.312, 18.218], [1.815, 8.105, 24.586], [5.223, 4.105, 20.312], [8.191, 3.742, 19.583], [7.067, 0.001, 22.572], [3.564, 7.778, 22.77], [5.012, 1.509, 20.875], [9.706, 5.742, 19.988], [3.456, 8.168, 19.519], [3.552, 2.911, 20.584], [0.064, 2.536, 22.764], [0.167, 0.646, 20.159], [1.337, 1.208, 18.382], [7.066, 7.778, 22.768], [8.812, 5.294, 24.529], [2.74, 4.601, 17.428], [8.688, 3.594, 16.873], [0.554, 4.348, 17.714], [5.315, 2.852, 24.582], [3.561, 5.251, 22.576], [1.978, 2.188, 14.57], [9.574, 1.956, 18.808], [7.062, 5.252, 22.574], [3.564, 2.529, 22.768], [5.313, 5.293, 24.531], [3.564, 4.0, 24.159], [8.816, 2.852, 24.585], [1.812, 1.417, 23.054], [6.389, 9.584, 19.708], [5.315, 8.103, 24.582], [7.065, 4.0, 24.157], [1.815, 5.295, 24.538], [0.156, 10.105, 15.887], [4.239, 1.035, 14.115], [2.505, 4.14, 12.816], [7.153, 1.746, 18.802], [2.687, 4.49, 19.519], [6.986, 4.607, 13.178], [7.238, 6.211, 15.409], [10.494, 3.099, 14.784], [0.81, 0.795, 15.775], [5.346, 0.54, 13.543], [8.569, 1.397, 16.255], [6.045, 9.583, 16.57], [7.159, 9.902, 15.781], [5.749, 8.252, 16.741], [8.17, 3.979, 13.511], [0.587, 9.062, 16.692], [8.306, 0.089, 15.779], [3.611, 2.12, 18.637], [8.266, 2.438, 19.136], [3.009, 0.517, 14.129], [10.349, 7.944, 17.004], [2.292, 2.826, 12.658], [0.062, 7.207, 18.148], [7.885, 2.621, 16.34], [2.712, 9.259, 19.594], [2.38, 5.83, 14.693], [2.472, 6.845, 13.761], [4.267, 2.319, 14.765], [1.839, 1.715, 20.922], [2.669, 1.098, 18.628]]}, "structure_after_r2SCAN": {"cell_angstrom": [10.5, 10.5, 30.0], "elements": "Si O Si Si Si O O O O Si O O Si O O O O O Si O O Si O O Si Si O Si O Si O O O O Si O O Si O Si O O O Si Si O Si Si Si O Si O O O Si O O O O O O O O Si O O O O O Si O O O Hf Hf Hf Hf Hf Hf O Hf O Hf O O O O O Hf Hf O O O O Hf O O O Hf O O O O O Hf O O O O Hf Hf Hf Hf O O O O O O O O Hf O Hf O O O Hf O O O O Hf O O O O Hf O Hf O O Hf O B B B O O B O O O O O B O O O O B O B O B O O B B B O O O B", "tags": "111101100011101111100011001001100010010001111001001111000110010000110111121221211111212122211222211112121211212212112211112112211122112222221222111111111111111111111111111111", "positions_angstrom": [[8.394, 8.859, 12.204], [9.368, 10.145, 12.235], [2.974, 6.842, 12.139], [2.694, 7.945, 9.52], [8.864, 7.868, 6.573], [10.148, 2.033, 12.072], [2.171, 7.702, 11.044], [5.533, 2.681, 6.91], [7.373, 4.471, 6.27], [2.384, 2.802, 9.126], [9.322, 7.669, 16.174], [9.199, 3.647, 10.412], [5.763, 6.403, 11.22], [10.433, 10.126, 8.801], [7.424, 1.409, 12.139], [8.758, 1.088, 10.023], [8.692, 8.225, 10.733], [3.198, 1.608, 9.88], [7.857, 7.412, 9.613], [9.747, 3.645, 5.622], [7.304, 3.575, 8.715], [9.928, 2.061, 6.002], [4.567, 7.118, 12.05], [8.685, 7.936, 13.48], [4.35, 5.27, 9.03], [6.373, 3.944, 7.421], [3.378, 9.414, 9.556], [0.784, 9.171, 7.789], [3.167, 4.187, 8.911], [9.737, 4.467, 13.737], [0.078, 4.577, 12.332], [6.188, 0.344, 5.892], [8.029, 0.079, 7.737], [1.421, 7.861, 8.475], [0.052, 3.368, 11.227], [2.064, 2.247, 7.663], [4.922, 0.519, 8.244], [5.368, 3.73, 15.073], [10.311, 8.581, 6.652], [8.949, 4.845, 6.403], [3.718, 6.763, 9.11], [9.786, 5.88, 14.504], [2.244, 6.23, 15.893], [8.547, 4.458, 9.239], [4.172, 0.33, 9.659], [1.906, 10.106, 7.106], [2.13, 1.106, 6.529], [8.93, 1.068, 11.625], [5.07, 1.144, 6.744], [5.334, 5.141, 7.762], [6.183, 0.343, 12.18], [5.236, 0.345, 10.876], [6.615, 3.013, 15.783], [8.155, 5.865, 9.85], [7.746, 10.481, 6.131], [3.649, 1.097, 5.946], [9.071, 6.394, 5.898], [5.22, 5.108, 10.394], [6.919, 5.868, 12.24], [9.815, 1.931, 7.631], [0.899, 1.515, 5.531], [6.852, 9.371, 12.316], [9.45, 4.824, 7.96], [9.256, 0.728, 8.57], [8.181, 7.773, 8.058], [7.981, 8.925, 5.692], [4.745, 4.837, 16.086], [5.797, 4.373, 13.655], [8.751, 1.072, 5.414], [8.668, 7.028, 14.8], [6.311, 7.502, 10.13], [1.118, 3.166, 10.05], [1.471, 9.94, 19.896], [7.092, 9.962, 23.939], [0.057, 8.153, 20.016], [8.842, 7.378, 22.84], [5.339, 2.126, 22.838], [6.842, 5.756, 20.22], [5.34, 7.376, 22.842], [7.19, 6.428, 18.226], [0.088, 2.888, 16.848], [8.682, 8.193, 20.857], [5.514, 1.228, 18.85], [2.12, 3.282, 16.281], [1.838, 0.757, 24.309], [8.811, 1.546, 20.81], [0.095, 5.969, 22.361], [1.794, 7.356, 20.72], [0.091, 9.965, 23.94], [1.84, 7.376, 22.845], [0.087, 0.719, 22.356], [2.48, 4.736, 14.062], [9.398, 10.3, 15.16], [3.588, 0.714, 22.354], [0.091, 4.712, 23.942], [7.091, 3.239, 22.55], [1.838, 3.563, 24.366], [5.499, 7.27, 20.69], [5.835, 6.737, 16.787], [3.319, 11.046, 18.9], [4.179, 6.453, 17.956], [8.842, 8.814, 24.367], [9.588, 10.025, 19.49], [5.34, 0.755, 24.311], [7.927, 10.105, 20.702], [0.091, 8.495, 22.55], [5.341, 0.48, 16.997], [2.743, 5.271, 11.745], [8.838, 0.755, 24.315], [3.64, 6.894, 19.92], [8.842, 2.127, 22.84], [3.591, 9.962, 23.938], [9.332, 5.765, 18.037], [1.84, 8.816, 24.368], [5.217, 4.768, 20.143], [8.175, 4.283, 19.395], [7.092, 0.712, 22.354], [3.59, 8.488, 22.553], [5.053, 2.15, 20.641], [9.662, 6.285, 19.794], [3.462, 8.744, 19.222], [3.569, 3.521, 20.399], [0.09, 3.247, 22.547], [0.177, 1.212, 20.01], [1.329, 1.71, 18.217], [7.091, 8.489, 22.551], [8.837, 6.005, 24.312], [2.76, 4.921, 17.332], [8.659, 3.992, 16.691], [0.54, 4.746, 17.579], [5.34, 3.563, 24.364], [3.586, 5.962, 22.358], [1.992, 2.437, 14.475], [9.569, 2.482, 18.66], [7.088, 5.963, 22.356], [3.589, 3.24, 22.551], [5.338, 6.004, 24.314], [3.589, 4.711, 23.942], [8.842, 3.563, 24.368], [1.838, 2.128, 22.836], [6.421, 10.169, 19.551], [5.341, 8.814, 24.365], [7.09, 4.711, 23.94], [1.84, 6.006, 24.321], [0.163, 10.429, 15.676], [4.255, 1.259, 14.052], [2.486, 4.356, 12.699], [7.159, 2.293, 18.583], [2.656, 5.068, 19.4], [6.978, 4.822, 13.124], [7.234, 6.47, 15.274], [10.488, 3.36, 14.664], [0.819, 1.114, 15.634], [5.372, 0.749, 13.508], [8.594, 1.759, 16.136], [6.033, 9.989, 16.412], [7.16, 10.301, 15.645], [5.732, 8.653, 16.53], [8.156, 4.185, 13.443], [0.641, 9.339, 16.374], [8.315, 0.47, 15.638], [3.557, 2.762, 18.403], [8.267, 2.977, 18.965], [3.027, 0.75, 14.038], [10.417, 8.261, 16.792], [2.241, 3.048, 12.534], [0.165, 7.648, 17.986], [7.875, 2.969, 16.237], [2.726, 9.838, 19.374], [2.37, 6.054, 14.58], [2.451, 7.073, 13.658], [4.267, 2.558, 14.691], [1.855, 2.345, 20.717], [2.663, 1.685, 18.462]]}, "run_times": ["melt and quench of 2 cells with the learned potential PET-MAD, 64 runs (174 atoms): 2,327 to 4,877 s each on 4 vCPUs (AMD EPYC, Intel Xeon).", "r²SCAN relaxation, 128 runs (174 atoms): 106 to 581 s each on 16 vCPUs (AMD EPYC, Intel Xeon).", "HSE06 single point, 4 runs (174 atoms): 406 to 969 s each on 16 vCPUs (AMD EPYC, Intel Xeon)."]}